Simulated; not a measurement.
{"formula": "La5Zn", "space_group": "C2/m", "property": "electric field gradients and quadrupole couplings", "method": {"name": "r²SCAN", "program": "dft", "known_error": "These runs use the DFT code's usual PAW data, as the ground state did."}, "notes": ["The gradients are for atoms at rest. Vzz is the tensor's principal value of largest size. A coupling is the size of eQVzz/h, for the isotope's tabulated quadrupole moment Q (Stone, IAEA, INDC(NDS)-0833, 2021). A site's number counts its element's sites in the structure's order.", "The gradients are those of the magnetic state, whose order, uneven filling of the orbitals or slight distortion can give a site a gradient or an asymmetry that the structure's symmetry forbids. Where it makes a site's atoms differ, the largest is given. An NQR line leaves out the hyperfine field of that order, which would split it."], "caution": "Some of these results are doubtful; see the notes after them.", "structure": {"cell": {"a": 12.841, "b": 3.853, "c": 9.039, "beta": 112.58}, "sites": [["La", "2a", 0, 0, 0], ["La", "4i", 0.3361, 0, 0.2055], ["La", "4i", 0.3618, 0, 0.6372], ["Zn", "2c", 0, 0, 0.5]], "relaxed_in": "r²SCAN", "starting_structure": "a calculated one from the Alexandria database"}, "values": {"sites": {"La1": {"Vzz_1e21_V_per_m2": 5.8, "asymmetry": 0.37, "Vzz_axis": "at 32° to its shortest bond (to La)", "isotope": "139La", "quadrupole_coupling_size_MHz": 28.9, "highest_NQR_line_MHz": 6.1}, "La2": {"Vzz_1e21_V_per_m2": 4.79, "asymmetry": 0.7, "Vzz_axis": "at 80° to its shortest bond (to Zn)", "isotope": "139La", "quadrupole_coupling_size_MHz": 23.9, "highest_NQR_line_MHz": 4.85}, "La3": {"Vzz_1e21_V_per_m2": 13.7, "asymmetry": 0.07, "Vzz_axis": "at 88° to its shortest bond (to Zn)", "isotope": "139La", "quadrupole_coupling_size_MHz": 68.0, "highest_NQR_line_MHz": 14.6}, "Zn": {"Vzz_1e21_V_per_m2": -1.09, "asymmetry": 0.07, "isotope": "67Zn", "quadrupole_coupling_size_MHz": 3.22, "highest_NQR_line_MHz": 0.964}}}, "ground_state": {"method": "r²SCAN", "program": "dft", "energy_above_hull_meV_per_atom": null, "magnetic_order": "antiferromagnetic"}, "notes_on_the_results": {"notes": ["At Zn, a coarser mesh of k-points may change the gradient by up to a quarter, or by 0.04 × 10²¹ V/m² where it is small.", "The remaining notes are on the crystal's structure and ground state.", "The crystal's relaxation began in space group Cm with 6 atoms in the primitive cell, and ended within 0.03 Å of the higher symmetry of space group C2/m.", "DFT often gives a metal weak moments that the real one lacks, so this one's may not be real.", "We don't give the energy above the hull, which is in doubt."]}, "run_times": {"this_property": ["r²SCAN single point with electric field gradients (6 atoms, 2,112 k-points, spin-polarised): 24 min on 16 vCPUs (Intel Xeon).", "r²SCAN single point with electric field gradients on a coarser k-mesh as a check (6 atoms, 972 k-points, spin-polarised): 4.3 min on 16 vCPUs (Intel Xeon).", "Together these used 7.5 vCPU-hours."]}}